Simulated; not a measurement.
{"formula": "AgIn5Se8", "space_group": "P-42m", "property": "point defect", "of": {"defect": "Ag on In's site", "site": ["In", "1b", 0.5, 0.5, 0.5]}, "method": {"name": "HSE06 supercell at one k-point, with the atoms held where r²SCAN+rVV10 left them after a search in PBEsol, and corrected for its size", "program": "VASP 6.6.1, with our DFT code for the band gap and the permittivities, and pydefect 0.10.1 for the correction"}, "notes": ["Charges from 0 to −4 were calculated, in a supercell of 56 atoms whose images lie 11.6 Å apart. There, at one mean-value k-point, away from Γ, VASP relaxed 17 defect structures with PBEsol, and then, with r²SCAN+rVV10, the best at each charge that the defect held. A relaxation stops, often at its first step in the second functional, once it is predicted to gain under 4 meV more in the first or 8 meV in the second, and that gain is counted. One that runs out of steps may have up to 50 meV left. The size correction (after Kumagai and Oba) uses a static permittivity of 10.4 to 11.5 by axis. Of two sites it is on the one that is lowest at a charge of −2, by 0.70 eV in PBEsol. Its other charges were started only there, and on another site its levels may differ.", "Where Ag has a partly filled d or f shell, its levels are less sure, since its structures and spins come from semilocal functionals, and a hybrid too can misplace such a shell.", "Only the nearest neighbours are listed, so longer bonds may be left out.", "The remaining notes are on the crystal's structure and ground state.", "A real form can lie above another if it is made at high pressure or temperature. DFT can also misrank two forms, as r²SCAN puts rutile above anatase, and hcp Co above bcc.", "r²SCAN+rVV10 puts Cu's and Ag's filled d levels too high, so such a compound's gap is typically 0.6 to 1.1 eV too narrow, and can close."], "caution": "Some of these results are doubtful; see the notes after them.", "structure": {"cell": {"a": 5.799, "c": 11.761}, "sites": [["Ag", "1a", 0, 0, 0], ["In", "1b", 0.5, 0.5, 0.5], ["In", "4m", 0, 0.5, 0.2453], ["Se", "4n", 0.225, 0.225, 0.3883], ["Se", "4n", 0.2754, 0.2754, 0.8836]], "relaxed_in": "r²SCAN+rVV10", "starting_structure": "a measured one from the Crystallography Open Database"}, "values": {"host_band_gap_eV": 1.18, "stable_charges": null, "transition_levels": [{"charges": "0/-1", "above_valence_band_eV": null, "below_conduction_band_eV": null}, {"charges": "-1/-2", "above_valence_band_eV": null, "below_conduction_band_eV": null}]}, "ground_state": {"method": "r²SCAN+rVV10", "program": "our DFT code", "energy_above_hull_meV_per_atom": 6, "magnetic_order": "none"}, "notes_on_the_results": {"notes": ["VASP then ran HSE06 on two of the defect's structures and on the perfect cell, with the atoms held. Those are the states that were stable in r²SCAN or might become so, with any other spin that lay lowest in PBEsol but that neither of the two could hold, and the hybrid hasn't tested any other charge. The valence-band top is the perfect cell's highest level, moved by r²SCAN's step from its k-point to the true top, and the gap of 1.2 eV is HSE06's by our DFT code.", "As the Fermi level rises through the gap, the defect's charge seems to go from 0 to −1, then −2. (0/−1) isn't settled: at a charge of 0, a further hole may well be held like the one before it, but this method can't show by how much. (−1/−2) isn't settled: at a charge of −1, no state was found that holds its hole, but with a calculated band mass of 1.6 free-electron masses that would be bound too tightly for a hydrogen-like model. It isn't known whether the defect can turn positive.", "Counting from the valence-band top, the study from r²SCAN+rVV10's energies, in the same gap, has (0/−1) not settled; (−1/−2) not settled. Not all of that study's levels are settled.", "At a charge of −2, it has 4 Se at 2.63 to 2.66 Å, where In had 4 Se at 2.61 Å.", "In HSE06 some of the charge is in a band at a charge of −1, so that state is left out.", "These further numbers aren't settled. A state at a charge of −1 isn't counted, since some of the charge is in a band. If it is counted, then by HSE06's own states, at −1 and −2, (−1/−2) lies 0.30 eV above the valence-band top. The energy of so spread a hole depends on the cell. At its one k-point, the perfect crystal's highest filled level lies 0.01 eV below the valence-band top, and the hole gains up to 0.08 eV by exchange with itself.", "The remaining notes are on the crystal's structure and ground state.", "The crystal lies 6 meV per atom above another structure of this formula, one built by analogy with a form of AgIn₅S₈, in space group F-43m."], "on_the_method": {"known_error": "This sort of defect wasn't checked systematically, but donors' levels deeper than 0.1 eV were 0.3 eV from measured ones on average, and anion vacancies' 0.5 eV."}}, "run_times": {"this_property": ["Our DFT code, r²SCAN single point, 2 runs (14 atoms): 17 s (32 k-points) and 29 s (100 k-points) on 4 vCPUs (AMD EPYC).", "Our DFT code, r²SCAN single point with band energies (14 atoms, 64 k-points, bands at 59 k-points): 21 s on 16 vCPUs (AMD EPYC).", "Our DFT code, r²SCAN single point with band energies (14 atoms, 64 k-points, bands at 14 k-points): 31 s on 4 vCPUs (AMD EPYC).", "Our DFT code, HSE06 single point with band energies (14 atoms, 75 k-points, bands at 2 k-points): 4.1 min on 16 vCPUs (AMD EPYC).", "Our DFT code, r²SCAN single point with band energies (14 atoms, 75 k-points, bands at 4 k-points): 15 s on 4 vCPUs (AMD EPYC).", "Our DFT code, r²SCAN DFPT Γ-point phonons, permittivity and Born charges with their ground state (14 atoms, 100 k-points, 405-point k-mesh for the density and further k-points of its own for the field's response): 4.1 min on 16 vCPUs (AMD EPYC).", "pydefect, finite-size charge corrections, 18 runs: 2 to 5 s each on 4 vCPUs (AMD EPYC), summing to 50 s.", "Its runs, timed or not, include those on the perfect crystal, and the semilocal search for the defect's structures."]}}